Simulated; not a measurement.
{"material": "amorphous Sb₂₈Te₇₂", "family": "selector and phase-change alloys", "design": {"base": "Te", "second": "Sb", "second_percent": 28, "third": null, "third_percent": 0, "fourth": null, "fourth_percent": 0}, "nominal_atomic_percent": {"Sb": 28.0, "Te": 72.0}, "method": "A learned potential (a NEP) cooled 6 melts of about 100 atoms (starting temperature 1200 K) at 0.7 to 2.1 K/ps, under 0.3 GPa, and another, PET-MAD, annealed them. r²SCAN+rVV10 then relaxed each glass's atoms and volume at 0 K. The melts were cooled under a load, which was chosen to bring six trial glasses near their measured densities. So fast a quench leaves more disorder than a real glass has, and the composition may really crystallise or unmix. The cells were relaxed in r²SCAN+rVV10 at one k-point, without spin, first by VASP and then more tightly by our DFT code, which moved a cell's atoms by up to 1.40 Å. The density, the neighbours, the spectrum and HSE06's levels are our DFT code's, of the cells as it left them. The moduli, the formation energy and any dielectric constant are VASP's, of the cells as VASP had left them. A cell counts as relaxed if no force is over 0.15 eV/Å. A learned potential proposes how the ions follow a strain or a field, and directions in which it slides are pinned. That can leave one cell's modulus a fifth too high. The moduli are Voigt's averages, an upper bound. Neighbours are counted within 0.4 Å of the sum of their covalent radii but not across four-membered rings, and their means are over the atoms. The mean bond length averages each kind of bond's median. The formation energy is from the elements' crystals and molecules, whose runs had their own cutoff and k-meshes, with no correction. The electrons' responses are plain r²SCAN's. The spectrum is our DFT code's, of independent electrons on a 2×2×2 mesh, with the empty bands raised by HSE06's shift. Tauc's line is fitted where α is 100,000 to 400,000 per cm. The index is at 1550 nm, from that spectrum alone. The index leaves out the defects' absorption, below the Tauc gap or under 0.25 eV in r²SCAN. A nearly gapless cell's index can be a fifth from the others'. The gap between a cell's HSE06 levels is left out where its gap at Γ in r²SCAN+rVV10 is under 0.25 eV, as such a cell may have a lower state with spin.", "check_against_measurements": {"summary": "Against measurements on chalcogenide films and glasses, this method's mean error, and its root-mean-square error in a change, were: density 3% low and 4% (32 cases, and 1 with no value); Young's modulus 14% low and 20% (32 cases); index 7% high and 11% (18 cases); dielectric constant κ 4% high and 24% (8 cases, and 2 with no value); Tauc gap 22% low and 29% (27 cases). Over amorphous materials of all sorts, they were 1% high and 2% for 50 bond lengths, and 1% high and 13% for 53 coordination numbers. Between like materials the Tauc gap did no better than predicting no change. There were too few cases to judge dielectric constant κ. No formation energy or thermal conductivity was compared. The check didn't have our DFT code's relaxation, spectra and levels, so the errors with those are untested.", "properties": {"density": {"bar": "met", "least_change_taken_as_resolved": "10%"}, "Young's modulus": {"bar": "missed, with an error in a change of 20%, against a bar of 13% and 44% for predicting no change", "least_change_taken_as_resolved": "22%"}, "refractive index": {"bar": "missed, with an error in a change of 11%, against a bar of 3.5% and 22% for predicting no change", "least_change_taken_as_resolved": "13%"}, "mean bond length": {"bar": "missed, with an error in a change of 2.7% among films, against a bar of 2% and 22% for predicting no change", "least_change_taken_as_resolved": "4%"}, "mean coordination number": {"bar": "missed, with an error in a change of 13% (15% among films), against a bar of 10% and 69% for predicting no change", "least_change_taken_as_resolved": "17%"}}, "failed": {"Tauc gap, between like materials": "an error in a change of 29%, against a bar of 9% and 24% for predicting no change"}}, "caution": "Some of these results are doubtful; see the notes after them.", "density_g_per_cm3": {"mean": 5.847, "standard_error": 0.024, "cells": 5}, "youngs_modulus_gpa": null, "refractive_index": {"mean": 4.892, "standard_error": 0.051, "cells": 5}, "tauc_gap_ev": {"mean": 0.641, "standard_error": 0.044, "cells": 5}, "mean_coordination": {"mean": 2.608, "standard_error": 0.039, "cells": 5}, "mean_bond_length_angstrom": {"mean": 2.882, "standard_error": 0.006, "cells": 5}, "formation_energy_ev_per_atom": {"mean": 0.033, "standard_error": 0.002, "cells": 5}, "reuss_lower_bound_on_youngs_modulus_gpa": null, "neighbours": {"Sb": {"Te": {"number": 3.436, "median_distance_angstrom": 2.899}}, "Te": {"Sb": {"number": 1.336, "median_distance_angstrom": 2.899}, "Te": {"number": 0.944, "median_distance_angstrom": 2.833}}}, "spectrum": {"note": "Near and below the gap it includes the defect states that so fast a quench leaves. There one cell's transition can dominate, and so coarse a mesh can exaggerate it.", "photon_energy_ev": [0.1, 0.6, 1.1, 1.6, 2.1, 2.6, 3.1, 3.6], "epsilon_2": [0.0, 8.679, 9.233, 17.792, 23.352, 23.094, 18.956, 14.593]}, "each_cells_hse06_gap_between_levels_at_gamma_ev": null, "hse06_shift_of_the_spectrum_ev": 0.244, "each_cells_refractive_index": [4.89, 5.033, 4.895, 4.754, 4.943], "notes_on_the_results": {"why_null": "Values of each_cells_hse06_gap_between_levels_at_gamma_ev, youngs_modulus_gpa and reuss_lower_bound_on_youngs_modulus_gpa that aren't known to be sound are left out.", "remarks": ["2 of the 6 melts showed Bragg peaks at first, and ended amorphous only when cooled again, faster.", "1 of the 6 melts ended with crystallites or stacked layers, and is left out.", "Cell 1 gave no response to a field. As VASP had left it, its gap in r²SCAN is under 0.25 eV, which is too narrow for a finite field.", "Cell 2 gave no response to a field. As VASP had left it, its gap in r²SCAN is under 0.25 eV, which is too narrow for a finite field.", "Cell 3 gave no response to a field. As VASP had left it, its gap in r²SCAN is under 0.25 eV, which is too narrow for a finite field.", "Cell 4 gave no response to a field. As VASP had left it, its gap in r²SCAN is under 0.25 eV, which is too narrow for a finite field.", "HSE06's highest filled and lowest empty levels at Γ may be a defect's.", "HSE06's shift is how much further apart it puts the six levels on each side of the gap, on average, than r²SCAN does.", "Tauc's line is fitted to the cells' mean r²SCAN spectrum of independent electrons, raised by HSE06's shift, where α is 100,000 to 400,000 cm⁻¹.", "The cells that have a spectrum have a mean density of 5.847 g/cm³.", "These cells' mean spectrum absorbs at the index's wavelength (α is about 50,000 cm⁻¹), so that figure is the real part."]}, "run_times": ["melt and quench on a learned NEP in LAMMPS, and an anneal on PET-MAD-S 1.6, 6 runs (100 atoms): 712 to 1,167 s each on 4 vCPUs (AMD EPYC, Intel Xeon).", "r²SCAN+rVV10 relaxation in our DFT code, 5 runs (100 atoms): 83 to 278 s each on 8 vCPUs (AMD EPYC, Intel Xeon).", "r²SCAN optical spectrum and HSE06 levels in our DFT code, 5 runs (100 atoms): 151 to 214 s each on 16 vCPUs (AMD EPYC, Intel Xeon)."]}